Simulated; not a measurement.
{"series": "the Ga vacancy in a stack of Al₂O₃ on Ga-terminated GaAs(001), by its depth at interface 1, the upper cation-terminated (001) face of GaAs under Al₂O₃", "what_changes": "its depth, and with it the local bonds and strain, and the potential of any built-in field, which in a glass is an accident of this small cell", "about": "These values are gathered from the members' own records, and the series may have further members that aren't given here. A pair of members is compared in the methods that have both. The methods disagree on it if two put it in opposite orders, each by more than any stated margin, and it's otherwise too close to tell if one is within that margin. Signs are counted likewise. A percentage is null where the mean size is within the margin. Agreement between methods doesn't show that they're right.", "quantities": [{"quantity": "the level +1/0, in eV over the valence edge of GaAs"}, {"quantity": "the level +1/−1, in eV over the valence edge of GaAs"}, {"quantity": "the level +1/−2, in eV over the valence edge of GaAs"}, {"quantity": "the level 0/−1, in eV over the valence edge of GaAs"}, {"quantity": "the level −1/−2, in eV over the valence edge of GaAs"}, {"quantity": "the level −2/−3, in eV over the valence edge of GaAs"}, {"quantity": "the formation energy of charge +1, in eV, with atoms exchanged with their elements and the Fermi level at the valence edge of GaAs"}, {"quantity": "the formation energy of charge 0, in eV, with atoms exchanged with their elements", "methods_and_checks": ["Plane-wave PAW DFT, with waves that fade out about a cutoff of 510 eV and end at 561, the one k-point (¼, ¼, ¼) and 0.01 eV of Gaussian smearing. The meta-GGA r²SCAN and the screened hybrid HSE06 each relaxed all the atoms, at a fixed lattice. Each cell is a periodic stack of 200 to 350 atoms or so, and a charge's images are corrected for in a model of layered dielectrics. Each charge has the lowest form that a search found near that site with the charge kept at the defect. Where a level lies outside the stack's gap, one of its charges is only metastable, and may lie several eV over a form that gives its carrier to the bands. A layer's band edges are calculated apart, in the same functional on a k-mesh, and lined up by the potential at its inner atoms. They are the bulk material's, and lack a thin layer's confinement, though a monolayer's are those of the lone sheet. A crystal's have r²SCAN's shift from spin–orbit coupling, which nothing else has, and a glass's lie in the tails of its bands. Against 10 measured levels of dangling bonds at Si and SiC under SiO₂, HSE06 was 0.58 eV off on average (28% of the gap). That failed our check, as it did no better between like cases than predicting no change. On Si its +1/0 levels were on average 0.31 eV too low (28%), and its 0/−1 levels 0.13 eV too high (12%). On SiC those of a C adatom over a second-layer C, which may not be the measured centre, were 2.01 eV too high (62%). Against 46 measured levels of main-group defects in bulk crystals, placed in the middle of such stacks' channels, HSE06 gave a value for 43, and was 0.13 eV off on average (7% of the gap). That missed our marks, but beat predicting no change between like cases. Against 24 measured levels of transition metals placed likewise, HSE06 was 0.18 eV off on average (13% of the gap). That passed our check. Against 9 measured levels in insulators, which are less surely assigned, HSE06 gave a value for 7, and was 0.54 eV off on average (8% of the insulator's calculated gap), mostly too low. That missed our marks, but beat predicting no change between like cases. Against 36 measured valence offsets at insulators, HSE06 was 0.73 eV off on average (36% of their size), mostly too low. That missed our marks, but beat predicting no change between like cases. HSE06's isotropic hyperfine couplings were a median of 22% from 9 measured ones. That missed our marks, but beat predicting no change between like cases."], "members": [{"member": "9.0 Å into the GaAs from interface 2, the lower cation-terminated (001) face of GaAs under Al₂O₃ (at Ga55, which was bonded to four As)", "note": "In HSE06's charge +1 and 0 a neighbouring As has moved into the vacant site and left its own, which makes another defect. So a level between such a charge and another joins two different defects. A cell of twice the area moves HSE06's energy of charge +1 by +0.18 eV and 0 by +0.22 eV, so the values aren't converged to better than that.", "HSE06": 4.12, "HISS": 4.84, "r²SCAN": 4.09}, {"member": "6.1 Å into the GaAs from interface 1, the upper cation-terminated (001) face of GaAs under Al₂O₃ (at Ga68, which was bonded to four As)", "note": "In HSE06's charge +1 and 0 a neighbouring As has moved into the vacant site and left its own, which makes another defect. So a level between such a charge and another joins two different defects. In charge 0 the atoms ended in different forms in HSE06 and r²SCAN, so part of their difference is one of structure. A cell of twice the area moves HSE06's energy of charge +1 by +0.18 eV, −1 by +0.17 eV and −2 by +0.16 eV, so the values aren't converged to better than that. In a cell of twice the area, charge −2 and −3 relaxed to other bonds, which is part of its change there.", "HSE06": 4.0, "HISS": 4.65, "r²SCAN": 3.92}, {"member": "3.2 Å into the GaAs from interface 1, the upper cation-terminated (001) face of GaAs under Al₂O₃ (at Ga87, which was bonded to four As)", "note": "In HSE06 these atoms have left their sites in the clean stack, by up to 2.8 Å: in charge +3, +2, +1 and 0, As92 and Ga103; in charge −1, As92. The energies and levels of such a charge include that rearrangement. In HSE06's charge +3, +2 and +1 one of the stack's own H atoms has left its bond (Ga103–H115), which makes another defect. Its energy and levels include that reaction. A cell of twice the area moves HSE06's energy of charge 0 by +0.17 eV, so the values aren't converged to better than that. In a cell of twice the area, charge −2 and −3 relaxed to other bonds, which is part of its change there.", "HSE06": 2.53, "HISS": 2.88, "r²SCAN": 2.53}, {"member": "0.8 Å into the GaAs from interface 1, the upper cation-terminated (001) face of GaAs under Al₂O₃ (at Ga97, which was bonded to two As and two O)", "note": "In HSE06 these atoms have left their sites in the clean stack, by up to 1.5 Å: in charge +1, As91. The energies and levels of such a charge include that rearrangement. In charge 0 the atoms ended in different forms in HSE06 and r²SCAN, so part of their difference is one of structure. A cell of twice the area moves HSE06's energy of charge +1 by +0.24 eV, so the values aren't converged to better than that.", "HSE06": 3.64, "HISS": 3.87, "r²SCAN": 3.68}, {"member": "0.1 Å into the GaAs from interface 1, the upper cation-terminated (001) face of GaAs under Al₂O₃ (at Ga100, which was bonded to three O and two As)", "note": "In HSE06 these atoms have left their sites in the clean stack, by up to 3.0 Å: in charge +1, As92 and Ga103; in charge 0, O112 and O227; in charge −1 and −2, Ga103. The energies and levels of such a charge include that rearrangement. In charge −3 the atoms ended in different forms in HSE06 and r²SCAN, so part of their difference is one of structure. In HSE06's charge +1 one of the stack's own H atoms has left its bond (Ga103–H115), which makes another defect. Its energy and levels include that reaction. In a cell of twice the area, charge +1 relaxed to other bonds, which is part of its change there. In HSE06's charge 0 the atoms that have moved or rebonded reach nearly or right across the cell, so that form may need its own periodic images. ", "HSE06": 3.06, "HISS": 3.15, "r²SCAN": 3.13}], "agreement": {"margin": 0.05, "all methods": {"on_each_member's_sign": {"agree": 5, "disagree": 0}, "on_each_pair's_order": {"agree": 10, "disagree": 0}}, "HISS against HSE06": {"on_each_member's_sign": {"agree": 5, "disagree": 0}, "on_each_pair's_order": {"agree": 10, "disagree": 0}, "mean_difference": 0.408, "mean_absolute_difference_as_percent_of_the_mean_size": 11.8, "mean_absolute_difference_in_changes_between_members_as_percent_of_their_mean_size": 40.8}, "r²SCAN against HSE06": {"on_each_member's_sign": {"agree": 5, "disagree": 0}, "on_each_pair's_order": {"agree": 10, "disagree": 0}, "mean_difference": 0.0, "mean_absolute_difference_as_percent_of_the_mean_size": 1.3, "mean_absolute_difference_in_changes_between_members_as_percent_of_their_mean_size": 9.0}}}, {"quantity": "the formation energy of charge −1, in eV, with atoms exchanged with their elements and the Fermi level at the valence edge of GaAs"}, {"quantity": "the formation energy of charge −2, in eV, with atoms exchanged with their elements and the Fermi level at the valence edge of GaAs"}, {"quantity": "the formation energy of charge −3, in eV, with atoms exchanged with their elements and the Fermi level at the valence edge of GaAs"}]}